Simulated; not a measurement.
{"formula": "LiMgVO4", "space_group": "Cmcm", "property": "band gap under pressure", "method": {"name": "r²SCAN, from cells of slightly less and more volume with the shape and atoms relaxed, at 0 K", "program": "dft", "known_error": "In our tests of r²SCAN on nine mostly stiff crystals without moments, the gap's dE/d ln V was on average 1.0 eV from the measured one and its dE/dP 7 meV per GPa, though a soft crystal's error per GPa can be many times that."}, "notes": ["The remaining notes are on the crystal's structure and ground state.", "In a chromate or an alkali metal's vanadate, the gap in r²SCAN can be too wide, as four were by 15 to 23% in our tests."], "caution": "Some of these results are doubtful; see the notes after them.", "structure": {"cell": {"a": 5.624, "b": 8.571, "c": 6.216}, "sites": [["Li", "4c", 0, 0.3376, 0.25], ["Mg", "4a", 0, 0, 0], ["V", "4c", 0, 0.6455, 0.25], ["O", "8f", 0, 0.241, 0.5298], ["O", "8g", 0.2448, 0.5199, 0.25]], "relaxed_in": "r²SCAN", "starting_structure": "a measured one from the Crystallography Open Database"}, "values": {"gap_slope_with_pressure_meV_per_GPa": -13.8, "gap_slope_with_log_volume_eV": 1.44, "least_direct_gap_slope_with_log_volume_eV": 0.76, "hydrostatic_bulk_modulus_GPa": 104}, "ground_state": {"method": "r²SCAN", "program": "dft", "energy_above_hull_meV_per_atom": 0, "band_gap_eV": 3.8, "magnetic_order": "none"}, "notes_on_the_results": {"notes": ["With 2% less and more volume (steps of 0.02 in ln V), and the shape and atoms relaxed, the pressure changes by +2.18 and −1.99 GPa, which is a bulk modulus of 104 GPa. Each 1% of volume changes a by 0.34%, b by 0.29% and c by 0.37%.", "The r²SCAN gap changes by −29 meV when squeezed and by +29 meV when stretched, so dE/d ln V is 1.44 eV and dE/dP is −13.8 meV per GPa.", "The least direct gap changes by −15 meV when squeezed and by +16 meV when stretched, so its dE/d ln V is 0.76 eV and its dE/dP is −7.3 meV per GPa.", "A slope of under 1 eV in the volume is within the method's error, so even its sign is unsure."]}, "run_times": {"this_property": ["r²SCAN relaxation in a fixed cell, 6 runs (14 atoms, 288 k-points): from 7 s (2 steps) to 14 s (5 steps) on 16 vCPUs (AMD EPYC), summing to 65 s.", "r²SCAN single point with band energies, 3 runs (14 atoms, 60 k-points, bands at 32 k-points): 8 to 13 s each on 4 vCPUs (AMD EPYC), summing to 33 s.", "Together these used 20 vCPU-minutes."]}}